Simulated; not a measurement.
{"formula": "Rb2Y2PaSe6", "space_group": "C2/m", "property": "electric field gradients and quadrupole couplings", "method": {"name": "r²SCAN+rVV10", "program": "dft", "known_error": "In our tests on 74 crystals, none a known magnet or with a U, 83 quadrupole couplings lay typically 10% from the measured ones, but small ones can be far off, and in four salts with nearly degenerate d orbitals Fe's Mössbauer splittings were mostly 1.6 to 3 times too large."}, "notes": ["The gradients are for atoms at rest. Vzz is the tensor's principal value of largest size. A coupling is the size of eQVzz/h, for the isotope's tabulated quadrupole moment Q (Stone, IAEA, INDC(NDS)-0833, 2021). A site's number counts its element's sites in the structure's order.", "Spin–orbit coupling is left out, which can move the gradients at and beside Pa. In our tests it moved some heavy elements' by next to nothing, and Bi's in Bi₂Se₃ by over half.", "The gradients are those of the magnetic state, whose order, uneven filling of the orbitals or slight distortion can give a site a gradient or an asymmetry that the structure's symmetry forbids. Where it makes a site's atoms differ, the largest is given. An NQR line leaves out the hyperfine field of that order, which would split it.", "The remaining notes are on the crystal's structure and ground state.", "Few compounds of Pa have been made, so a missing competing phase is likelier than usual.", "A partly filled 5f shell has several states in r²SCAN, and a calculation can end in one that is up to 0.1 eV per atom above the lowest, with another gap and another ranking of the magnetic orders.", "r²SCAN puts the filled 5f levels of protactinium too high and the empty ones too low, so the real gap may be much wider than r²SCAN's.", "With spin–orbit coupling a gap in r²SCAN+rVV10 is usually too narrow, so it needn't be nearer the real one than the gap without.", "r²SCAN+rVV10 can choose the wrong magnetic order, or give one to a crystal that really has none."], "caution": "The crystal's structure or ground state is in some doubt; see the notes after the results.", "values": {"sites": {"Rb": {"Vzz_1e21_V_per_m2": -4.44, "asymmetry": 0.05, "Vzz_axis": "at 45° to its shortest bond (to Se)", "isotope": "87Rb", "quadrupole_coupling_size_MHz": 14.3, "highest_NQR_line_MHz": 7.16}, "Y": {"Vzz_1e21_V_per_m2": 1.44, "asymmetry": 0.21}, "Pa": {"Vzz_1e21_V_per_m2": null}, "Se1": {"Vzz_1e21_V_per_m2": -2.82, "asymmetry": 0.18}, "Se2": {"Vzz_1e21_V_per_m2": -2.21, "asymmetry": 0.37}}}, "structure": {"cell": {"a": 7.218, "b": 12.504, "c": 8.401, "beta": 106.77}, "sites": [["Rb", "4g", 0, 0.1675, 0], ["Y", "4h", 0, 0.3335, 0.5], ["Pa", "2c", 0, 0, 0.5], ["Se", "4i", 0.2673, 0, 0.305], ["Se", "8j", 0.2317, 0.1662, 0.6952]], "relaxed_in": "r²SCAN+rVV10", "starting_structure": "a calculated one from the Alexandria database"}, "ground_state": {"method": "r²SCAN+rVV10", "program": "dft", "energy_above_hull_meV_per_atom": 3, "magnetic_order": "ferromagnetic", "kind_of_order_is_decided_in_this_method": false}, "notes_on_the_results": {"notes": ["In 10²¹ V/m², Vzz comes out as +8.89 (asymmetry 0.18) at Pa. That isn't given as a value, since the f shell may be partly filled, and this calculation can't be relied on for which of its orbitals are filled.", "The remaining notes are on the crystal's structure and ground state.", "The ground state's moments on protactinium are the spins alone, without the orbital moments that spin–orbit coupling brings. The real moments on protactinium, and their order, may be quite different, or they may vanish.", "The magnetic order is undecided, since the lowest states are too close to rank with confidence. The spins lie 7.2 Å or more apart and hardly couple, so they would be paramagnetic at all but the lowest temperatures."]}, "run_times": {"this_property": ["r²SCAN+rVV10 single point with electric field gradients (11 atoms, 100 k-points, spin-polarised): 21 s on 16 vCPUs (AMD EPYC)."]}}